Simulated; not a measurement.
{"formula": "CrZr2Se4", "space_group": "C2/m", "property": "electric field gradients and quadrupole couplings", "method": {"name": "r²SCAN", "program": "dft", "known_error": "In our tests on 74 crystals, none a known magnet or with a U, 83 quadrupole couplings lay typically 10% from the measured ones, but small ones can be far off, and in four salts with nearly degenerate d orbitals Fe's Mössbauer splittings were mostly 1.6 to 3 times too large."}, "notes": ["The gradients are for atoms at rest. Vzz is the tensor's principal value of largest size. A coupling is the size of eQVzz/h, for the isotope's tabulated quadrupole moment Q (Stone, IAEA, INDC(NDS)-0833, 2021). A site's number counts its element's sites in the structure's order.", "The gradients are those of the magnetic state, whose order, uneven filling of the orbitals or slight distortion can give a site a gradient or an asymmetry that the structure's symmetry forbids. Where it makes a site's atoms differ, the largest is given. An NQR line leaves out the hyperfine field of that order, which would split it.", "The remaining notes are on the crystal's structure and ground state.", "Without a U, r²SCAN can turn an insulating sulfide or selenide with moments into a metal, as r²SCAN did GaV₄S₈ in our tests, though most such metals had no gap in HSE06 either.", "r²SCAN can give a metal moments that are too large, or that the real one lacks, and can choose the wrong order.", "r²SCAN puts the magnetic metals Cr, Fe and Co too low in energy beside many of their compounds, so this crystal's energy above the hull may be too high."], "caution": "Some of these results are doubtful; see the notes after them.", "structure": {"cell": {"a": 14.355, "b": 3.745, "c": 6.473, "beta": 117}, "sites": [["Cr", "2a", 0, 0, 0], ["Zr", "4i", 0.2547, 0, 0.262], ["Se", "4i", 0.1188, 0, 0.4473], ["Se", "4i", 0.3771, 0, 0.0418]], "relaxed_in": "r²SCAN", "starting_structure": "a calculated one from the Alexandria database"}, "values": {"sites": {"Cr": {"Vzz_1e21_V_per_m2": -0.8, "asymmetry": 0.87, "Vzz_axis": "at 39° to its shortest bond (to Se)", "isotope": "53Cr", "quadrupole_coupling_size_MHz": 2.9, "highest_NQR_line_MHz": 1.62}, "Zr": {"Vzz_1e21_V_per_m2": -3.75, "asymmetry": 0.09, "isotope": "91Zr", "quadrupole_coupling_size_MHz": 16.0, "highest_NQR_line_MHz": 4.79}, "Se1": {"Vzz_1e21_V_per_m2": 5.49, "asymmetry": 0.7}, "Se2": {"Vzz_1e21_V_per_m2": -6.58, "asymmetry": 0.27}}}, "ground_state": {"method": "r²SCAN", "program": "dft", "energy_above_hull_meV_per_atom": 12, "magnetic_order": "antiferromagnetic"}, "notes_on_the_results": {"notes": ["By Löwdin's projections, Cr's d orbitals hold 4.87 electrons, and dxy + dx²−y² − (dxz + dyz)/2 − dz² is 0.00, with z along the axis of Vzz. These counts move charge from anions to cations, so they compare only between sites with like neighbours, and to about 0.03 electron. A positive imbalance makes Vzz more positive, but uneven p orbitals, which aren't counted, often outweigh it.", "At Zr, Se1 and Se2, a coarser mesh of k-points may change the gradient by up to a quarter, or by 0.04 × 10²¹ V/m² where it is small.", "Where the asymmetry is near 1, Vzz's sign and axis say little."]}, "run_times": {"this_property": ["r²SCAN single point with electric field gradients, 2 runs (14 atoms, spin-polarised): 50 s (288 k-points) and 1.9 min (600 k-points) on 16 vCPUs (AMD EPYC).", "r²SCAN single point (14 atoms, 288 k-points, spin-polarised): 66 s on 16 vCPUs (AMD EPYC).", "Together these used 61 vCPU-minutes."]}}